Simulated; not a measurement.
{"material": "amorphous Ni₅₀B₄₀W₁₀", "nominal_atomic_percent": {"B": 40.0, "Ni": 50.0, "W": 10.0}, "how_its_cells_were_made": "The learned potential PET-MAD-S 1.6 cooled 6 melts of about 100 atoms (starting temperature 2900 to 3700 K) at 81 to 100 K/ps, with its pressure corrected to DFT's, to 45% of their starting temperature, and then to 300 K in a few ps. VASP, in r²SCAN at one k-point, without spin, then relaxed each glass's atoms and volume at 0 K. So fast a quench leaves more disorder than a real glass has, and the composition may really crystallise or unmix.", "cell": "Number 6 of 6. One cell's values scatter about the glass's.", "atoms_in_the_cell": {"B": 40, "Ni": 50, "W": 10}, "structure": {"method": "A learned potential's quench, relaxed in r²SCAN by VASP.", "cubic_cell_side_angstrom": 9.733, "positions_angstrom": {"B": [[3.37, 2.71, 5.8], [0.36, 1.31, 7.29], [7.21, 4.02, 6.99], [9.33, 3.9, 6.04], [4.11, 4.42, 0.68], [2.65, 8.36, 3.25], [6.37, 0.3, 4.06], [6.31, 0.55, 8.14], [7.48, 6.48, 5.08], [4.59, 3.76, 3.52], [1.8, 6.42, 9.53], [1.91, 8.55, 6.19], [9.0, 2.85, 0.22], [3.99, 5.82, 6.29], [8.48, 6.16, 8.88], [9.53, 8.91, 6.19], [8.82, 7.76, 4.96], [2.01, 8.11, 0.09], [6.58, 5.36, 6.03], [3.77, 7.09, 2.73], [0.81, 5.09, 5.81], [2.21, 5.69, 6.53], [2.03, 1.16, 7.87], [4.46, 6.82, 7.86], [1.3, 4.73, 2.55], [6.79, 8.61, 7.59], [0.05, 0.39, 2.92], [6.07, 2.08, 1.28], [5.35, 8.64, 0.65], [5.69, 5.16, 0.03], [9.29, 3.94, 2.6], [2.28, 2.41, 4.44], [3.99, 3.51, 7.42], [7.18, 6.21, 3.1], [2.68, 1.18, 1.11], [0.9, 3.53, 9.26], [2.85, 9.18, 4.7], [7.1, 1.75, 4.97], [8.74, 5.65, 2.54], [0.67, 1.55, 4.16]], "Ni": [[0.61, 5.39, 8.28], [8.51, 7.7, 7.63], [9.5, 4.84, 0.77], [0.84, 9.15, 7.9], [9.15, 2.01, 5.7], [8.68, 0.93, 1.33], [8.35, 0.31, 7.43], [1.03, 9.48, 1.2], [5.02, 0.85, 0.17], [6.9, 2.1, 6.95], [8.44, 0.05, 4.61], [6.21, 2.41, 3.24], [0.68, 7.06, 6.28], [0.14, 6.12, 4.13], [2.23, 0.82, 3.11], [2.84, 0.04, 9.19], [1.91, 0.85, 5.81], [2.92, 4.44, 4.88], [3.09, 5.1, 8.2], [8.68, 2.11, 3.35], [3.38, 5.09, 2.57], [2.56, 7.48, 7.91], [8.99, 3.03, 7.9], [7.33, 1.79, 9.37], [0.59, 1.49, 9.29], [4.02, 2.58, 1.86], [5.31, 3.2, 9.4], [3.59, 9.01, 1.59], [6.41, 6.83, 8.79], [2.83, 6.97, 4.89], [5.74, 7.23, 6.36], [7.59, 6.26, 1.0], [6.9, 8.05, 4.16], [4.61, 8.56, 3.94], [6.3, 0.13, 2.13], [5.75, 4.7, 2.0], [5.77, 7.35, 2.1], [2.87, 2.6, 9.32], [7.45, 4.48, 8.98], [3.85, 8.88, 6.31], [6.19, 0.03, 6.03], [0.87, 8.65, 4.22], [0.7, 3.67, 4.21], [4.96, 8.69, 8.4], [0.99, 2.69, 1.71], [0.0, 7.44, 0.03], [5.39, 5.01, 7.65], [7.64, 3.35, 1.51], [2.13, 4.67, 0.64], [8.48, 5.55, 6.67]], "W": [[4.27, 1.38, 7.37], [5.21, 5.88, 4.23], [4.0, 6.67, 0.36], [4.35, 1.32, 4.5], [7.79, 4.33, 4.31], [5.43, 3.52, 5.56], [7.5, 8.91, 0.04], [1.63, 3.26, 6.96], [1.52, 6.93, 2.06], [8.71, 8.11, 2.46]]}}, "density": {"method": "The volume that VASP's r²SCAN gave after the learned potential's quench.", "known_error": "Against 31 measured amorphous metals it was 3% high on average, and its root-mean-square error in a change was 9%.", "g_per_cm3": 9.37}, "resistivity": {"method": "Calculated by the Kubo–Greenwood formula, in r²SCAN without spin, by our plane-wave PAW DFT code, at 500 eV on a shifted 3×3×3 mesh. The formula's delta function is broadened to a half-width of 0.1 eV at 1/e of its height. The conductivity is averaged over the axes. The structure is VASP's relaxed one, with no thermal motion, so the temperature enters only by the Fermi function. Spin–orbit coupling, localisation beyond the cell, and a real sample's impurities, voids and surfaces are left out.", "known_error": "It narrowly missed our bar on 93 measured amorphous metals with under 40% of Mn, Fe and Co. It was about 10% low on average, and the root-mean-square error of the logarithm was 26% (32% among films), against 53% for one constant. By a split made afterwards, the 71 that are based on transition metals give 21% against 28%, with 83% of clearly different pairs in the right order, where our bar is 85%. All ten that measure over 300 µΩ cm came out at 0.4 to 0.7 of that. Only one of the 93 held nitrogen, and none was a boride or phosphide of an early transition metal.", "at_300_k_microohm_cm": 169.0, "at_other_broadenings_microohm_cm": {"0.05 eV": 178.0, "0.2 eV": 170.0, "0.4 eV": 167.0}, "notes_on_the_results": {"cautions": ["Among the checked alloys that were calculated at 100 to 200 µΩ cm, one constant did as well as this method (22%), so a small difference from another such alloy may not be real."]}}, "density_of_states": {"method": "Our sums over the same levels, in r²SCAN without spin, by our plane-wave PAW DFT code, each broadened by exp(−x²/s²) with s = 0.15 eV, and counting both spins.", "known_error": "It wasn't checked against measurements. A measured Sommerfeld coefficient is larger than the bare one, by the electrons' coupling to vibrations and spins.", "at_the_fermi_level_per_ev_and_atom": 0.48}, "run_times": ["r²SCAN ground state and Kubo–Greenwood sums in our DFT code (100 atoms): 105 s on 16 vCPUs (AMD EPYC)."]}